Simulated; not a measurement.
{"formula": "SrZn2WN4", "space_group": "I-42m", "property": "phonon spectrum", "method": {"name": "harmonic phonons by finite displacements in r²SCAN", "program": "The DFT code for the forces and phonopy 4.13 for the dynamical matrices, with our own scripts for the force constants, their interpolation and the sums", "known_error": "In our tests of r²SCAN on insulators without moments, the highest optical frequency at Γ, without any longitudinal shift, was typically 1.3% from the measured one (91 crystals) and the entropy at 298 K 1.2% (62), with nine in ten within about 6 and 4%, but one soft polar mode was 30% too low. Those tests had phonopy's usual interpolation, and not this one, which hasn't been tested against measurement. It's least sure for the softest sound waves, which it can make too stiff or too soft, and so for the displacements, above all in layers, chains or molecules."}, "notes": ["The force constants are from frozen waves at 4 distinct wavevectors, on a superlattice that is at least 10 Å across.", "The LO–TO splitting is from Born charges and ε∞ found by perturbation theory with r²SCAN.", "The sums over the modes are given whether or not the crystal survives to each temperature, and leave out anharmonicity and thermal expansion.", "An instability between the calculated wavevectors could be missed, as could a weak one to a uniform strain.", "The Debye temperature is that of a Debye spectrum with the same mean frequency, and can lie far from the usual one, which rests on the sound waves.", "Wavevectors q are in the reciprocal axes of the conventional cell.", "The values leave out spin–orbit coupling.", "The remaining notes are on the crystal's structure and ground state.", "The gap in r²SCAN is typically 20 to 30% too narrow, by our tests."], "values": {"has_imaginary_modes": false, "highest_frequency_cm-1": 904, "optical_frequencies_at_gamma_cm-1": [130, 137, 169, 169, 171, 173, 173, 194, 194, 321, 321, 399, 407, 444, 446, 446, 461, 698, 729, 729, 895], "frequencies_at_zone_boundary_cm-1": {"q = (1/2, 0, 1/2)": [71, 79, 107, 118, 123, 134, 157, 172, 172, 189, 191, 204, 295, 314, 389, 399, 403, 440, 453, 520, 723, 757, 801, 901], "q = (1/2, 1/2, 0)": [76, 90, 107, 118, 119, 125, 132, 143, 186, 199, 201, 213, 273, 319, 365, 402, 419, 438, 475, 483, 752, 762, 768, 901], "q = (0, 0, 1)": [78, 78, 99, 126, 131, 131, 132, 144, 144, 163, 225, 225, 265, 301, 301, 409, 432, 432, 461, 546, 751, 751, 808, 903]}, "dispersion_cm-1": {"(ζ, 0, 0)": {"ζ = 0": [0, 0, 0, 130, 137, 169, 169, 171, 173, 177, 194, 217, 321, 321, 399, 407, 444, 446, 461, 485, 698, 729, 838, 895], "ζ = 1/4*": [34, 43, 87, 112, 130, 157, 170, 172, 174, 182, 196, 210, 318, 320, 393, 404, 414, 445, 473, 489, 705, 739, 824, 899], "ζ = 1/2*": [52, 85, 96, 117, 140, 153, 158, 160, 163, 184, 202, 205, 303, 320, 353, 403, 404, 443, 469, 510, 723, 764, 795, 901], "ζ = 3/4*": [64, 101, 105, 114, 126, 127, 138, 149, 166, 174, 213, 218, 284, 310, 312, 406, 426, 446, 448, 535, 742, 765, 794, 902], "ζ = 1": [78, 78, 99, 126, 131, 131, 132, 144, 144, 163, 225, 225, 265, 301, 301, 409, 432, 432, 461, 546, 751, 751, 808, 903]}, "(ζ, ζ, 0)": {"ζ = 0": [0, 0, 0, 130, 137, 169, 169, 171, 173, 177, 194, 217, 321, 321, 399, 407, 444, 446, 461, 485, 698, 729, 838, 895], "ζ = 1/8*": [34, 35, 57, 121, 132, 164, 167, 173, 173, 183, 191, 214, 313, 327, 398, 406, 424, 451, 473, 478, 702, 732, 831, 897], "ζ = 1/4*": [65, 70, 90, 120, 122, 156, 156, 162, 166, 193, 194, 213, 295, 331, 396, 403, 404, 460, 461, 483, 715, 740, 815, 901], "ζ = 3/8*": [80, 88, 99, 110, 127, 137, 141, 153, 167, 197, 202, 213, 279, 324, 374, 402, 418, 442, 469, 485, 738, 748, 792, 901], "ζ = 1/2": [76, 90, 107, 118, 119, 125, 132, 143, 186, 199, 201, 213, 273, 319, 365, 402, 419, 438, 475, 483, 752, 762, 768, 901]}, "(0, 0, ζ)": {"ζ = 0": [0, 0, 0, 137, 145, 169, 169, 173, 173, 194, 194, 195, 321, 321, 407, 444, 446, 446, 446, 461, 729, 729, 817, 895], "ζ = 1/4*": [29, 29, 40, 136, 140, 155, 155, 172, 172, 192, 203, 203, 319, 319, 399, 409, 445, 445, 447, 494, 732, 732, 814, 897], "ζ = 1/2*": [56, 56, 77, 129, 132, 135, 135, 165, 165, 183, 216, 216, 312, 312, 340, 410, 440, 440, 451, 523, 740, 740, 810, 901], "ζ = 3/4*": [74, 74, 99, 124, 126, 126, 128, 154, 154, 171, 223, 223, 288, 304, 304, 410, 435, 435, 458, 540, 748, 748, 808, 903], "ζ = 1": [78, 78, 99, 126, 131, 131, 132, 144, 144, 163, 225, 225, 265, 301, 301, 409, 432, 432, 461, 546, 751, 751, 808, 903]}}, "density_of_states": {"bin_width_cm-1": 50, "percent_of_modes": [1, 9, 18, 15, 7, 3, 6, 3, 12, 6, 3, 0, 0, 0, 5, 6, 2, 0, 4]}, "mean_frequency_cm-1": 337, "mean_frequency_by_element_cm-1": {"Sr": 144, "Zn": 161, "W": 195, "N": 509}, "debye_temperature_of_the_mean_frequency_K": 647, "widest_gap_cm-1": 152, "branch_groups": [{"branches": 12, "range_cm-1": [0, 225], "kinetic_energy_percent": {"Zn": 48, "Sr": 23, "W": 22}}, {"branches": 8, "range_cm-1": [265, 546], "kinetic_energy_percent": {"N": 93}}, {"branches": 3, "range_cm-1": [698, 838], "kinetic_energy_percent": {"N": 92}}, {"branches": 1, "range_cm-1": [895, 904], "kinetic_energy_percent": {"N": 100}}], "zero_point_energy_meV_per_atom": 62.7, "vibrational_free_energy_meV_per_atom": {"50 K": 62, "100 K": 60, "200 K": 48, "298 K": 28, "600 K": -69, "1000 K": -254}, "vibrational_entropy_J_per_K_mol_atoms": {"50 K": 2.0, "100 K": 6.8, "200 K": 15.8, "298 K": 23.0, "600 K": 38.0, "1000 K": 50.2}, "isochoric_heat_capacity_J_per_K_mol_atoms": {"50 K": 4.2, "100 K": 9.9, "200 K": 16.2, "298 K": 19.5, "600 K": 23.1, "1000 K": 24.2}, "isochoric_specific_heat_at_298_K_J_per_g_K": 0.34, "mean_on_site_force_constant_N_per_m": {"Sr": 134, "Zn": 116, "W": 767, "N": 252}, "rms_displacement_along_one_axis_at_298_K_Å": {"Sr": 0.092, "Zn": 0.086, "W": 0.062, "N": 0.086}, "rms_displacement_along_one_axis_at_0_K_Å": {"Sr": 0.041, "Zn": 0.043, "W": 0.027, "N": 0.056}, "rms_displacement_by_axis_at_298_K_Å": {"Sr": {"c": 0.115, "perpendicular to c": 0.077}, "Zn": {"c": 0.093, "perpendicular to c": 0.082}, "W": {"c": 0.072, "perpendicular to c": 0.057}, "N": {"c": 0.098, "perpendicular to c": 0.08}}}, "structure": {"cell": {"a": 5.345, "c": 7.589}, "sites": [["Sr", "2a", 0, 0, 0], ["Zn", "4d", 0, 0.5, 0.25], ["W", "2b", 0, 0, 0.5], ["N", "8i", 0.1998, 0.1998, 0.3548]], "relaxed_in": "r²SCAN", "starting_structure": "a calculated one from the Alexandria database"}, "ground_state": {"method": "r²SCAN", "program": "dft", "energy_above_hull_meV_per_atom": 65, "magnetic_order": "none"}, "notes_on_the_results": {"notes": ["For the interpolation, each force constant, apart from the dipoles' part, which is summed by Ewald's method, is shared among its pair's periodic images, with weights that fall as the seventh power of their distance, and the shares are then adjusted to meet Born and Huang's conditions of rotational invariance and zero stress. That leaves the modes at the superlattice's own wavevectors as they were calculated.", "The optical frequencies at Γ are without the shift of the longitudinal modes, which takes none above the highest.", "The zone's boundary is listed only where a wave doubles the cell. The softest mode there has 71% of its kinetic energy on Sr and 18% on Zn. Sr moves furthest.", "The dispersion's lines are in the reciprocal axes of the conventional cell, and run from Γ up to the wave that doubles the primitive cell. A point with * is interpolated, which is least sure for the lowest branches, and can make a real mode imaginary, or an imaginary one real. At ζ = 0 the longitudinal modes have their shift for that direction."]}, "run_times": {"this_property": ["r²SCAN single point, 11 runs (8 atoms, 6×6×6 k-mesh): 11 to 22 s each on 4 vCPUs (AMD EPYC), summing to 3.6 min.", "r²SCAN single point, 24 runs (16 atoms, 108 k-points): 10 to 13 s each on 16 vCPUs (AMD EPYC), summing to 4.4 min.", "r²SCAN DFPT permittivity and Born charges with their ground state (8 atoms, 5×5×5 k-mesh, further k-points of its own for the field's response): 24 s on 4 vCPUs (AMD EPYC).", "phonopy, phonon spectrum and thermal properties from given force constants (8 atoms): 4 s on 4 vCPUs (AMD EPYC).", "phonopy, phonon spectrum and thermal properties from given force constants (8 atoms): 16 s on 1 vCPU (Intel Xeon).", "phonopy, phonon density of states from given force constants (8 atoms): 7 s on 1 vCPU (Intel Xeon).", "phonopy, phonon dispersion from given force constants (8 atoms): 1 s on 1 vCPU (Intel Xeon).", "Together these used 87 vCPU-minutes."]}}